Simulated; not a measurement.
{"formula": "SnNbS2", "space_group": "P-6m2", "property": "electric field gradients and quadrupole couplings", "method": {"name": "r²SCAN", "program": "dft", "known_error": "In our tests on 74 crystals, 83 quadrupole couplings of various elements lay typically 10% from the measured ones, and within 25% four times in five, though small ones can be far off."}, "notes": ["The gradients are for atoms at rest. Vzz is the tensor's principal value of largest size. A coupling is the size of eQVzz/h, for the isotope's tabulated quadrupole moment Q (Stone, IAEA, INDC(NDS)-0833, 2021).", "Spin–orbit coupling is left out, which can move the gradients at and beside Sn. In our tests it moved some heavy elements' by next to nothing, and Bi's in Bi₂Se₃ by over half."], "caution": "Some of these results are doubtful; see the notes after them.", "structure": {"cell": {"a": 3.352, "c": 8.339}, "sites": [["Sn", "1a", 0, 0, 0], ["Nb", "1b", 0, 0, 0.5], ["S", "2h", "1/3", "2/3", 0.3133]], "relaxed_in": "r²SCAN", "starting_structure": "a calculated one from the Alexandria database"}, "values": {"sites": {"Sn": {"Vzz_1e21_V_per_m2": 31.4, "asymmetry": 0.0}, "Nb": {"Vzz_1e21_V_per_m2": -2.66, "asymmetry": 0.0, "Vzz_axis": "along c", "isotope": "93Nb", "quadrupole_coupling_size_MHz": 20.6, "highest_NQR_line_MHz": 3.43}, "S": {"Vzz_1e21_V_per_m2": -0.32, "asymmetry": 0.0, "isotope": "33S", "quadrupole_coupling_size_MHz": 0.532, "highest_NQR_line_MHz": 0.266}}}, "ground_state": {"method": "r²SCAN", "program": "dft", "energy_above_hull_meV_per_atom": 106, "magnetic_order": "none"}, "notes_on_the_results": {"notes": ["By Löwdin's projections, Nb's d orbitals hold 4.18 electrons, and dxy + dx²−y² − (dxz + dyz)/2 − dz² is +0.05, with z along the axis of Vzz. These counts move charge from anions to cations, so they compare only between sites with like neighbours, and to about 0.03 electron. A positive imbalance makes Vzz more positive, but uneven p orbitals, which aren't counted, often outweigh it.", "At Sn and S, a coarser mesh of k-points may change the gradient by up to a quarter, or by 0.04 × 10²¹ V/m² where it is small.", "The remaining notes are on the crystal's structure and ground state.", "Another structure of this formula, a measured one (COD 1524323) in space group P6_3/mmc, lies 106 meV per atom below the crystal."]}, "run_times": {"this_property": ["r²SCAN single point with electric field gradients (4 atoms, 15,246 k-points): 22 s on 16 vCPUs (Intel Xeon).", "r²SCAN single point with electric field gradients (4 atoms, 5,760 k-points): 32 s on 4 vCPUs (Intel Xeon).", "r²SCAN single point (4 atoms, 3,200 k-points): 26 s on 4 vCPUs (Intel Xeon).", "Together these used 9.7 vCPU-minutes."]}}